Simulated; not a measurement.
{"formula": "RbPbAlTe3", "space_group": "Cmcm", "property": "Bader charges", "method": {"name": "r²SCAN+rVV10, with Bader's analysis of the density", "program": "our DFT code", "known_error": "In our tests on over 100 crystals, our DFT code's and VASP's mean charges of an element differed by 0.01 e in the median, and by about 0.3 e at most, in perchlorates, where our DFT code's match a calculation with all the electrons."}, "notes": ["Sites are numbered by element in the order of the structure's list, and are given only where an element's atoms differ by 0.05 e or more.", "A Bader charge is not an oxidation state: in a salt it's usually smaller, and in an alloy it also counts how the atoms share the space.", "Our own script averages the atoms' charges, and gives any maximum of the density on a bond between two like atoms of a non-metal or metalloid to those atoms.", "The values leave out spin–orbit coupling.", "The remaining notes are on the crystal's structure and ground state.", "Without spin–orbit coupling, the gap in r²SCAN+rVV10 of a compound of Pb, Bi or Po can be far wider than the real one, as it is in PbTe and Bi₂Te₃.", "With spin–orbit coupling a gap in r²SCAN+rVV10 is usually too narrow, so it needn't be nearer the real one than the gap without."], "structure": {"cell": {"a": 4.44, "b": 16.053, "c": 12.272}, "sites": [["Rb", "4c", 0, 0.2627, 0.25], ["Pb", "4a", 0, 0, 0], ["Al", "4c", 0, 0.5505, 0.25], ["Te", "4c", 0, 0.9467, 0.25], ["Te", "8f", 0, 0.3639, 0.5717]], "relaxed_in": "r²SCAN+rVV10", "starting_structure": "a calculated one from the Open Quantum Materials Database"}, "values": {"mean_charges_e": {"Rb": 0.8, "Pb": 0.78, "Al": 1.91, "Te": -1.17}, "charges_of_unlike_sites_e": {"Te1": -1.2, "Te2": -1.15}, "mean_basin_volumes_Å3": {"Rb": 30.3, "Pb": 26.6, "Al": 9.1, "Te": 50.9}}, "ground_state": {"method": "r²SCAN+rVV10", "program": "our DFT code", "energy_above_hull_meV_per_atom": 41, "magnetic_order": "none"}, "run_times": {"this_property": ["Our DFT code, r²SCAN+rVV10 single point with Bader charges (12 atoms, 96 k-points): 56 s on 4 vCPUs (Intel Xeon)."]}}